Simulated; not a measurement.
{"formula": "Li3CeU2Se6", "space_group": "C2/m", "property": "effective masses", "method": {"name": "r²SCAN without spin–orbit coupling or phonons, as the bare bands' conductivity masses, averaged over each edge's carriers at 300 K", "program": "The DFT code and BoltzTraP2 26.3.1", "known_error": "We have no test on magnets or on f bands, whose masses depend strongly on the functional."}, "notes": ["A carrier's mass is the harmonic mean over directions.", "The distance to the next band is the least at one k-point, among the states within 0.1 eV of the edge.", "The moments are held in their order, which a real crystal may have lost at 300 K. Another order, even of nearly the same energy, can halve or double a heavy mass.", "Values are capped at 50 mₑ. A heavier mass is only rough, and the interpolation's noise can make it far too light.", "In reality an actinide's 5f bands are much changed by spin–orbit coupling and by correlation, which are left out, so the figures for any edge that is made of them are only a rough guide.", "The remaining notes are on the crystal's structure and ground state.", "r²SCAN leaves the 4f electron of trivalent Ce at the Fermi level, which can make an insulator a metal. A partly filled 4f shell has several states in r²SCAN, and a calculation can end in one that is up to 0.1 eV per atom above the lowest.", "A partly filled 5f shell has several states in r²SCAN, and a calculation can end in one that is up to 0.1 eV per atom above the lowest, with another gap and another ranking of the magnetic orders.", "The ground state's moments on uranium are the spins alone, without the orbital moments that spin–orbit coupling brings. The real moments on uranium, and their order, may be quite different, or they may vanish.", "r²SCAN puts the filled 5f levels of uranium too high and the empty ones too low, so the real gap may be much wider than r²SCAN's.", "r²SCAN can choose the wrong magnetic order, or give one to a crystal that really has none."], "caution": "Some of these results are doubtful; see the notes after them.", "structure": {"cell": {"a": 7.251, "b": 12.567, "c": 6.987, "beta": 110.19}, "sites": [["Li", "2a", 0, 0, 0], ["Li", "4g", 0, 0.3313, 0], ["Ce", "2d", 0, 0.5, 0.5], ["U", "4h", 0, 0.1665, 0.5], ["Se", "4i", 0.2487, 0, 0.7595], ["Se", "8j", 0.2454, 0.1688, 0.2416]], "relaxed_in": "r²SCAN", "starting_structure": "a calculated one from the Alexandria database"}, "values": {"electron_mass_mₑ": 0.39, "electron_masses_by_direction_mₑ": {"along a": 0.32, "along b": 0.32, "normal to the ab plane": 0.73}, "electron_density_of_states_mass_mₑ": 1.1, "effective_density_of_conduction_states_at_300_K_per_cm3": 3e+19, "distance_to_the_next_conduction_band_of_its_spin_eV": 0.23, "hole_mass_mₑ": 1.2, "hole_masses_by_direction_mₑ": {"along b": 0.78, "along a": 0.78, "normal to the ab plane": "over 50"}, "hole_density_of_states_mass_mₑ": 5.6, "effective_density_of_valence_states_at_300_K_per_cm3": 3.4e+20, "distance_to_the_next_valence_band_of_its_spin_eV": 0.01}, "ground_state": {"method": "r²SCAN", "program": "dft", "energy_above_hull_meV_per_atom": 16, "magnetic_order": "antiferromagnetic"}, "notes_on_the_results": {"notes": ["Holes: 0.78 mₑ along b, 0.78 along a and over 150 normal to the ab plane, with a harmonic mean of 1.16. Their density-of-states mass, with all bands and valleys, is 5.63 mₑ. At the edge's own wavevector, the next band of its spin lies 0.14 eV lower. Among the states within 0.1 eV of the edge, that vertical distance falls to about 0.01 eV.", "HSE06 puts a band edge in another valley, so the masses may differ from these.", "The gap of these bands, 0.22 eV, is well under HSE06's, 0.80, so their edges may be other states than the real ones, or have other shapes.", "The conduction band may be cerium's 4f, which r²SCAN misplaces.", "The magnetic cell is twice as large as the crystal's primitive cell. That folds the bands, so the next band can be the same one, brought from another wavevector."]}, "run_times": {"this_property": ["r²SCAN single point with band energies, 8 runs (24 atoms, 75 k-points, spin-polarised): from 91 s (bands at 32 k-points) to 11 min (bands at 320 k-points) on 16 vCPUs, summing to 45 min.", "BoltzTraP2, band interpolation and Boltzmann transport (24 atoms, 20 bands, 728 irreducible k-points): 38 s on 4 vCPUs (Intel Xeon).", "Together these used 12 vCPU-hours."]}}